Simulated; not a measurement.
{"formula": "LiTl2Pu3O12", "space_group": "R-3m", "property": "magnetic ground state among collinear orders", "method": {"name": "r²SCAN", "program": "dft", "known_error": "On compounds of Ce, Yb and the actinides in our tests, it told rightly whether a magnet has a net moment or is an antiferromagnet in 29 of 41, and gave moments to 30 of 43 that have no magnetic order."}, "notes": ["The moments are spins alone, and a site's is that within a sphere whose radius is about 0.4 of its atom's shortest bond.", "A label such as O1 counts that element's sites, in the structure's order.", "The values with spin–orbit coupling rest on a further run, with no atom moved and the spins started along c. All the others leave it out. A small change in an actinide's spin doesn't show that the coupling matters little.", "A partly filled 5f shell has several states in r²SCAN, and a calculation can end in one that is up to 0.1 eV per atom above the lowest, with another gap and another ranking of the magnetic orders.", "The moments on plutonium are the spins alone, without the orbital moment, which opposes the spin and is usually as large or larger. The real moments on plutonium, and their order, may be quite different, or they may vanish.", "r²SCAN puts the filled 5f levels of plutonium too high and the empty ones too low, so the real gap may be much wider than r²SCAN's, as it was by 1.5 to 2 eV in our tests of three dioxides.", "The ground state's two gaps alone don't show whether spin–orbit coupling has inverted the bands.", "With spin–orbit coupling a gap in r²SCAN is usually too narrow, unless the bands are inverted, so it needn't be nearer the real one than the gap without."], "caution": "Some of these results are doubtful; see the notes after them.", "structure": {"cell": {"a": 7.798, "c": 16.965}, "sites": [["Li", "3a", 0, 0, 0], ["Tl", "6c", 0, 0, 0.3868], ["Pu", "9d", 0.5, 0, 0.5], ["O", "18h", 0.127, 0.873, 0.9338], ["O", "18h", 0.132, 0.868, 0.1946]], "relaxed_in": "r²SCAN", "starting_structure": "a calculated one from the Alexandria database"}, "values": {"magnetic_order": "ferrimagnetic", "kind_of_order_is_decided_in_this_method": false, "net_moment_μB_per_formula_unit": 1.0, "magnetisation_T": 0.039, "site_moments_μB": {"Pu": [0.99, -1.0], "O1": [0.04, -0.04], "O2": [-0.01, -0.08]}, "with_spin_orbit": {"sizes_of_spin_moments_μB": {"Pu": 0.94}, "net_spin_moment_μB_per_formula_unit": 0.97}, "without_it_on_the_same_k_points": {"sizes_of_spin_moments_μB": {"Pu": 0.99}, "net_spin_moment_μB_per_formula_unit": 1.0}, "list_of_orders": [{"order": "the ground state's order (spins opposed in 2/3 of the Pu–Pu pairs at 3.90 Å, 2/3 at 6.09 Å and 2/3 at 6.75 Å)", "energy_meV_per_magnetic_atom": -5.2}, {"order": "spins opposed in 2/3 of the Pu–Pu pairs at 3.90 Å, 1/3 at 6.09 Å and 2/3 at 6.75 Å", "energy_meV_per_magnetic_atom": -5.2}, {"order": "spins opposed in 2/3 of the Pu–Pu pairs at 3.90 Å, 1/3 at 6.09 Å and 1/3 at 6.75 Å", "energy_meV_per_magnetic_atom": -4.9}, {"order": "spins opposed in none of the Pu–Pu pairs at 3.90 Å, all at 6.09 Å and none at 6.75 Å", "energy_meV_per_magnetic_atom": -0.2}, {"order": "parallel spins", "energy_meV_per_magnetic_atom": 0}]}, "ground_state": {"method": "r²SCAN", "program": "dft", "energy_above_hull_meV_per_atom": 111}, "notes_on_the_results": {"notes": ["By their coarse meshes of k-points, the list's energies can be several meV off.", "The magnetic order is undecided, since the lowest states are too close to rank with confidence. One of them has opposed spins and no net moment, and the values are for another. Spins are opposed in 2/3 of the Pu–Pu pairs at 3.90 Å.", "This is the lowest state found from six collinear starts. The list's distances and energies, per Pu, are from rougher runs with fewer k-points, on the structure relaxed from parallel spins. With the two compared states relaxed and with the full k-points, this state lies 5.4 meV per Pu below parallel spins. The list leaves out the state without moments, which lies at +666."]}}